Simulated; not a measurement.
{"formula": "Yb2Cu(BO3)2", "space_group": "C2/m", "property": "electric field gradients and quadrupole couplings", "method": {"name": "r²SCAN", "program": "dft", "known_error": "In our tests on 74 crystals, none a known magnet or with a U, 83 quadrupole couplings lay typically 10% from the measured ones, but small ones can be far off, and in four salts with nearly degenerate d orbitals Fe's Mössbauer splittings were mostly 1.6 to 3 times too large."}, "notes": ["The gradients are for atoms at rest. Vzz is the tensor's principal value of largest size. A coupling is the size of eQVzz/h, for the isotope's tabulated quadrupole moment Q (Stone, IAEA, INDC(NDS)-0833, 2021). A site's number counts its element's sites in the structure's order.", "Spin–orbit coupling is left out, which can move the gradients at and beside Yb. In our tests it moved some heavy elements' by next to nothing, and Bi's in Bi₂Se₃ by over half.", "The gradients are those of the magnetic state, whose order, uneven filling of the orbitals or slight distortion can give a site a gradient or an asymmetry that the structure's symmetry forbids. Where it makes a site's atoms differ, the largest is given. An NQR line leaves out the hyperfine field of that order, which would split it.", "The remaining notes are on the crystal's structure and ground state.", "r²SCAN binds trivalent Yb too weakly, by about 0.6 eV for each Yb atom beyond its usual error, and divalent YbCl₂ by 0.4, in our tests against measurement. It also puts Yb's filled 4f levels too high, which narrows the gap of a compound of divalent Yb or closes it. r²SCAN binds monovalent Cu in oxides too weakly against divalent Cu and the metal, by about 0.1 eV for each Cu atom in our test against measurement. So it makes Cu₂O unstable against CuO and Cu, though the real one is stable.", "r²SCAN can give a metal moments that are too large, or that the real one lacks, and can choose the wrong order."], "caution": "Some of these results are doubtful; see the notes after them.", "values": {"sites": {"Yb": {"Vzz_1e21_V_per_m2": null}, "Cu": {"Vzz_1e21_V_per_m2": 13.2, "asymmetry": 0.05, "Vzz_axis": "along a", "isotope": "63Cu", "quadrupole_coupling_size_MHz": 70.4, "highest_NQR_line_MHz": 35.2}, "B": {"Vzz_1e21_V_per_m2": 2.73, "asymmetry": 0.16, "isotope": "11B", "quadrupole_coupling_size_MHz": 2.68, "highest_NQR_line_MHz": 1.34}, "O1": {"Vzz_1e21_V_per_m2": -4.88, "asymmetry": 0.84, "isotope": "17O", "quadrupole_coupling_size_MHz": 3.02, "highest_NQR_line_MHz": 0.821}, "O2": {"Vzz_1e21_V_per_m2": -4.31, "asymmetry": 0.55, "isotope": "17O", "quadrupole_coupling_size_MHz": 2.67, "highest_NQR_line_MHz": 0.76}}}, "structure": {"cell": {"a": 9.228, "b": 4.936, "c": 5.702, "beta": 114.77}, "sites": [["Yb", "4i", 0.2012, 0, 0.7], ["Cu", "2a", 0, 0, 0], ["B", "4i", 0.4853, 0, 0.2581], ["O", "4i", 0.3232, 0, 0.1491], ["O", "8j", 0.0729, 0.2627, 0.3133]], "relaxed_in": "r²SCAN", "starting_structure": "a calculated one from the Alexandria database"}, "ground_state": {"method": "r²SCAN", "program": "dft", "energy_above_hull_meV_per_atom": 211, "magnetic_order": "ferromagnetic", "kind_of_order_is_decided_in_this_method": false}, "notes_on_the_results": {"notes": ["In 10²¹ V/m², Vzz comes out as −13.7 (asymmetry 0.78) at Yb. That isn't given as a value, since the f shell may be partly filled, and this calculation can't be relied on for which of its orbitals are filled.", "By Löwdin's projections, Cu's d orbitals hold 9.74 electrons, and dxy + dx²−y² − (dxz + dyz)/2 − dz² is −0.03, with z along the axis of Vzz. These counts move charge from anions to cations, so they compare only between sites with like neighbours, and to about 0.03 electron. A positive imbalance makes Vzz more positive, but uneven p orbitals, which aren't counted, often outweigh it.", "At B, O1 and O2, a coarser mesh of k-points may change the gradient by up to a quarter, or by 0.04 × 10²¹ V/m² where it is small.", "Where the asymmetry is near 1, Vzz's sign and axis say little.", "The remaining notes are on the crystal's structure and ground state.", "The magnetic order is undecided, since the lowest states are too close to rank with confidence.", "The ground state's Fermi level lies about 0.1 eV below a gap of about 1.6 eV, with 1 hole between them for every 11 atoms.", "With an open 4f shell on Yb, the crystal may really have a gap: in our tests r²SCAN left none in NaYbS₂, to which HSE06 gave 2.2 eV."]}, "run_times": {"this_property": ["r²SCAN single point with electric field gradients, 2 runs (11 atoms, spin-polarised): 2.7 min (800 k-points) and 4.8 min (1,620 k-points) on 16 vCPUs (Intel Xeon).", "r²SCAN single point (11 atoms, 800 k-points, spin-polarised): 2.3 min on 16 vCPUs (Intel Xeon).", "Together these used 2.6 vCPU-hours."]}}